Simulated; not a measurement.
{"formula": "Mg15Cu", "space_group": "P-6m2", "property": "relaxed structure and formation energy", "method": {"name": "r²SCAN", "program": "dft", "known_error": "On alloys and other crystals with few anions or none in our tests, it missed measured formation enthalpies by 0.05 eV per atom and volumes by 1.5% on average. Its competing phases and elements may have used any of our builds. Put on one zero, their energies agreed within 0.13 meV per atom in nine of ten, but about one magnetic run in fifty ended in another state."}, "notes": ["A learned potential took the relaxation's first steps, and DFT finished it. No distortion of lower symmetry was looked for, except any that an order of spins or orbitals brings, so the crystal may be unstable against one.", "The hull is built from a list of measured and predicted phases of these elements, in the same method. Most of those were relaxed by a learned potential and then loosely by DFT, which in a few left the potential's cell as it was.", "In our tests the cohesive energies of 22 transition metals missed by 0.4 eV per atom on average, and a compound carries its elements' errors in proportion.", "The states at the Fermi level are averaged over about 0.1 eV.", "A label such as Mg1 counts that element's sites, in the structure's order.", "The formation energy is relative to hcp Mg and fcc Cu.", "Our list of phases has no other structure of this formula, so none was compared.", "The relaxed crystal is itself among the listed phases, one from the Materials Project."], "values": {"formation_energy_eV_per_atom": 0.023, "energy_above_hull_meV_per_atom": 41, "cohesive_energy_eV_per_atom": 1.82, "band_gap_eV": 0.0, "states_at_fermi_level_per_eV_per_atom": 0.36, "unenhanced_sommerfeld_coefficient_mJ_per_K2_per_mol_of_atoms": 0.84, "density_g_per_cm3": 2.07, "volume_Å3_per_atom": 21.51, "magnetic_order": "none", "dimensions_of_bonding": 3, "is_polar": false, "nearest_neighbours_Å": {"Mg–Cu": 3.0, "Mg–Mg": 3.04}, "neighbours": {"Mg1": "12 Mg (6 at 3.14 and 6 at 3.17 Å) [anticuboctahedron]", "Mg2": "12 Mg (3 at 3.09, 3 at 3.12 and 6 at 3.14 Å) [anticuboctahedron]", "Mg3": "12 Mg at 3.09 to 3.20 Å [anticuboctahedron]", "Mg4": "10 Mg at 3.04 to 3.19 Å and 2 Cu at 3.14 Å [anticuboctahedron]", "Mg5": "1 Cu at 3.00 Å and 11 Mg at 3.04 to 3.21 Å [anticuboctahedron]", "Cu": "12 Mg (6 at 3.00 and 6 at 3.14 Å) [anticuboctahedron]"}, "lowest_mixture_of_other_formulas": [{"formula": "Mg", "share_of_atoms": 0.812}, {"formula": "Mg2Cu", "space_group": "Fddd", "share_of_atoms": 0.188, "formation_energy_eV_per_atom": -0.095, "structure_is_from": "the Materials Project"}], "energy_above_that_mixture_meV_per_atom": 41}, "structure": {"cell": {"a": 6.275, "c": 10.093}, "sites": [["Mg", "1a", 0, 0, 0], ["Mg", "2h", "1/3", "2/3", 0.2464], ["Mg", "3j", 0.5018, 0.4982, 0], ["Mg", "3k", 0.4975, 0.5025, 0.5], ["Mg", "6n", 0.837, 0.163, 0.2602], ["Cu", "1b", 0, 0, 0.5]], "relaxed_in": "r²SCAN", "before_relaxation": {"source": "a calculated one from the Materials Project", "space_group": "P-6m2", "cell": {"a": 6.288, "c": 10.002}, "sites": [["Mg", "1a", 0, 0, 0], ["Mg", "2h", "1/3", "2/3", 0.2471], ["Mg", "3j", 0.5014, 0.4986, 0], ["Mg", "3k", 0.4981, 0.5019, 0.5], ["Mg", "6n", 0.8375, 0.1625, 0.2592], ["Cu", "1b", 0, 0, 0.5]]}}, "notes_on_the_results": {"notes": ["No moments survive from a start with parallel spins."]}, "run_times": {"relaxation_and_ground_state": ["The learned potential PET-MAD, first guess at the structure, which DFT may not use (16 atoms): 14 s on 4 vCPUs (Intel Xeon).", "r²SCAN single point, 3 runs (16 atoms): from 18 s (144 k-points, light settings) to 28 s (144 k-points, spin-polarised, light settings) on 4 vCPUs (AMD EPYC), summing to 69 s.", "r²SCAN single point (16 atoms, 847 k-points): 17 s on 16 vCPUs (AMD EPYC).", "r²SCAN relaxation, 2 runs (16 atoms): 14 s (144 k-points, 6 steps) and 24 s (847 k-points, 4 steps) on 16 vCPUs (AMD EPYC).", "r²SCAN single point with band energies (16 atoms, 196 k-points, bands at 88 k-points): 15 s on 16 vCPUs (AMD EPYC).", "Together these used 24 vCPU-minutes."]}}